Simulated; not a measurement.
{"formula": "Ca10Al6Si13N30", "space_group": "P1", "property": "band gap", "method": {"name": "HSE06, without phonons or spin–orbit coupling, but for the values that name the coupling", "program": "dft", "known_error": "In our tests on 150 semiconductors to which it gave 1 to 4 eV, HSE06 missed the measured gap by 0.3 eV on average, and was up to about 1 eV too narrow in ionic ones."}, "notes": ["Coordinates of k are in the reciprocal axes of the conventional cell."], "structure": {"cell": {"a": 5.025, "b": 5.619, "c": 24.46, "alpha": 84.85, "beta": 89.87, "gamma": 90.02}, "sites": [["Ca", "1a", 0, 0, 0], ["Ca", "1a", 0.0052, 0.1808, 0.6017], ["Ca", "1a", 0.0013, 0.7305, 0.3729], ["Ca", "1a", 0.4627, 0.0035, 0.2176], ["Ca", "1a", 0.504, 0.2263, 0.8038], ["Ca", "1a", 0.5022, 0.6344, 0.0114], ["Ca", "1a", 0.5102, 0.8162, 0.6018], ["Ca", "1a", 0.4942, 0.3952, 0.3962], ["Ca", "1a", 0.9844, 0.4304, 0.2159], ["Ca", "1a", 1.0006, 0.6101, 0.8048], ["Al", "1a", 0.0319, 0.0472, 0.8743], ["Al", "1a", 0.5303, 0.7881, 0.7336], ["Al", "1a", 0.5253, 0.1208, 0.076], ["Al", "1a", 0.5331, 0.3172, 0.6716], ["Al", "1a", 0.5332, 0.7241, 0.8772], ["Al", "1a", 0.528, 0.8916, 0.4711], ["Si", "1a", 0.0191, 0.9275, 0.1348], ["Si", "1a", 0.0296, 0.5126, 0.9386], ["Si", "1a", 0.0273, 0.4359, 0.077], ["Si", "1a", 0.04, 0.1071, 0.7321], ["Si", "1a", 0.0415, 0.6285, 0.6716], ["Si", "1a", 0.0331, 0.6798, 0.5321], ["Si", "1a", 0.0338, 0.2016, 0.4719], ["Si", "1a", 0.4908, 0.9509, 0.3344], ["Si", "1a", 0.497, 0.4998, 0.2795], ["Si", "1a", 0.5169, 0.5961, 0.1392], ["Si", "1a", 0.5252, 0.2023, 0.9362], ["Si", "1a", 0.528, 0.3683, 0.5325], ["Si", "1a", 0.9773, 0.2507, 0.3345], ["N", "1a", -0.007, 0.303, 0.4057], ["N", "1a", 0.3151, 0.2385, 0.3122], ["N", "1a", 0.3433, 0.7444, 0.2981], ["N", "1a", 0.3644, 0.8722, 0.12], ["N", "1a", 0.3765, 0.6049, 0.6832], ["N", "1a", 0.3754, 0.0878, 0.7185], ["N", "1a", 0.3708, 0.4848, 0.9257], ["N", "1a", 0.3667, 0.4082, 0.0943], ["N", "1a", 0.3753, 0.6486, 0.5207], ["N", "1a", 0.3731, 0.1828, 0.4897], ["N", "1a", 0.3938, 0.0238, 0.8896], ["N", "1a", 0.4548, 0.8381, 0.4021], ["N", "1a", 0.4871, 0.0718, 0.002], ["N", "1a", 0.4887, 0.4892, 0.2071], ["N", "1a", 0.5034, 0.6554, 0.8049], ["N", "1a", 0.5083, 0.2462, 0.599], ["N", "1a", 0.8064, 0.014, 0.3204], ["N", "1a", 0.8089, 0.489, 0.3058], ["N", "1a", 0.8673, 0.2545, 0.9208], ["N", "1a", 0.8608, 0.636, 0.1182], ["N", "1a", 0.8759, 0.4093, 0.5156], ["N", "1a", 0.8965, 0.836, 0.7127], ["N", "1a", 0.8995, 0.3442, 0.6884], ["N", "1a", 0.8962, 0.7449, 0.8968], ["N", "1a", 0.8984, 0.1472, 0.0831], ["N", "1a", 0.8908, 0.922, 0.4938], ["N", "1a", 0.9626, 0.0135, 0.1959], ["N", "1a", 0.9865, 0.1507, 0.8001], ["N", "1a", 0.9894, 0.724, 0.6018], ["N", "1a", 0.9958, 0.5585, 0.0083]], "relaxed_in": "r²SCAN", "starting_structure": "a calculated one from the Materials Project"}, "values": {"band_gap_eV": 3.06, "gap_type": "direct", "valence_top_at": "Γ", "conduction_bottom_at": "Γ", "least_direct_gap_eV": 3.06, "band_gap_with_spin_orbit_eV": 3.06}, "ground_state": {"method": "r²SCAN", "program": "dft", "energy_above_hull_meV_per_atom": 63, "band_gap_eV": 2.18, "magnetic_order": "none"}, "notes_on_the_results": {"notes": ["The valence bands are as high at a point near k = (0.18, 0.12, −0.16), to within 0.01 eV.", "Spin–orbit coupling doesn't change the gap in r²SCAN on this structure, and so is taken not to change HSE06's."]}, "run_times": {"this_property": ["HSE06 single point with band energies (59 atoms, 18 k-points, bands at 7 k-points): 88 s on 32 vCPUs (AMD EPYC).", "r²SCAN+SOC single point with band energies (59 atoms, 18 k-points, with a search for the band edges over many further k-points): 4.5 min on 16 vCPUs (AMD EPYC).", "Together these used 2.0 vCPU-hours.", "Of these, the runs added for a study of the band edges with spin–orbit coupling (methods run: r²SCAN+SOC) used 72 vCPU-minutes.", "A calculation may also rest on runs that weren't added for it."]}}